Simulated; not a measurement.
{"formula": "CaCu6Ga12", "space_group": "R-3m", "property": "relaxed structure and formation energy", "method": {"name": "r²SCAN", "program": "dft", "known_error": "On alloys and other crystals with few anions or none in our tests, it missed measured formation enthalpies by 0.05 eV per atom and volumes by 1.5% on average. Its competing phases and elements may have used any of our builds. Put on one zero, their energies agreed within 0.13 meV per atom in nine of ten, but about one magnetic run in fifty ended in another state."}, "notes": ["A learned potential took the relaxation's first steps, and DFT finished it. No distortion of lower symmetry was looked for, except any that an order of spins or orbitals brings, so the crystal may be unstable against one.", "The hull is built from a list of measured and predicted phases of these elements, in the same method. Most of those were relaxed by a learned potential and then loosely by DFT, which in a few left the potential's cell as it was.", "In our tests the cohesive energies of 22 transition metals missed by 0.4 eV per atom on average, and a compound carries its elements' errors in proportion.", "The states at the Fermi level are averaged over about 0.1 eV.", "A label such as Ga1 counts that element's sites, in the structure's order.", "The formation energy is relative to fcc Ca, fcc Cu and α-Ga.", "Our list of phases has no other structure of this formula, so none was compared."], "structure": {"cell": {"a": 11.119, "c": 8.622}, "sites": [["Ca", "3a", 0, 0, 0], ["Cu", "18h", 0.1413, 0.8587, 0.5702], ["Ga", "18g", 0.3867, 0, 0.5], ["Ga", "18h", 0.0837, 0.9163, 0.3107]], "relaxed_in": "r²SCAN", "before_relaxation": {"source": "a calculated one from the Alexandria database", "space_group": "R-3m", "cell": {"a": 11.332, "c": 8.705}, "sites": [["Ca", "3a", 0, 0, 0], ["Cu", "18h", 0.1421, 0.8579, 0.5724], ["Ga", "18g", 0.3861, 0, 0.5], ["Ga", "18h", 0.0838, 0.9162, 0.3132]]}}, "values": {"formation_energy_eV_per_atom": -0.07, "energy_above_hull_meV_per_atom": 124, "cohesive_energy_eV_per_atom": 3.2, "band_gap_eV": 0.0, "states_at_fermi_level_per_eV_per_atom": 0.27, "unenhanced_sommerfeld_coefficient_mJ_per_K2_per_mol_of_atoms": 0.65, "density_g_per_cm3": 6.79, "volume_Å3_per_atom": 16.2, "magnetic_order": "none", "dimensions_of_bonding": 3, "is_polar": false, "nearest_neighbours_Å": {"Cu–Ga": 2.45, "Ca–Ga": 3.13}, "neighbours": {"Ca": "18 Ga (6 at 3.13 and 12 at 3.74 Å) and 6 Cu at 3.79 Å", "Cu": "8 Ga at 2.45 to 2.79 Å, 2 Cu at 2.98 Å and 1 Ca at 3.79 Å", "Ga1": "4 Cu (2 at 2.45 and 2 at 2.64 Å), 5 Ga (1 at 2.52, 2 at 2.71 and 2 at 3.05 Å) and 2 Ca at 3.74 Å [2 more Ga at 3.43 Å]", "Ga2": "4 Cu (1 at 2.50, 2 at 2.58 and 1 at 2.79 Å), 4 Ga (2 at 2.71 and 2 at 2.79 Å) and 1 Ca at 3.13 Å"}, "lowest_mixture_of_other_formulas": [{"formula": "CuGa", "space_group": "C2/m", "share_of_atoms": 0.421, "formation_energy_eV_per_atom": -0.116, "structure_is_from": "our own calculations"}, {"formula": "CaCuGa6", "space_group": "P4/mmm", "share_of_atoms": 0.421, "formation_energy_eV_per_atom": -0.308, "structure_is_from": "Alexandria"}, {"formula": "CuGa2", "space_group": "Fm-3m", "share_of_atoms": 0.158, "formation_energy_eV_per_atom": -0.099, "structure_is_by_analogy": true}], "energy_above_that_mixture_meV_per_atom": 124}, "notes_on_the_results": {"notes": ["The CuGa₂ in the mixture lies 21 meV per atom below a measured form, which is in space group P4/mmm (COD 1524302).", "No lower state came from starting with parallel spins."]}, "run_times": {"relaxation_and_ground_state": ["The learned potential PET-MAD, first guess at the structure, which DFT may not use (19 atoms): 12 s on 4 vCPUs (AMD EPYC).", "r²SCAN single point, 4 runs (19 atoms): from 11 s (100 k-points, light settings) to 32 s (100 k-points, spin-polarised, light settings) on 4 vCPUs, summing to 92 s.", "r²SCAN single point (19 atoms, 7×7×7 k-mesh): 12 s on 16 vCPUs (Intel Xeon).", "r²SCAN relaxation (19 atoms, 175 k-points, 6 steps): 21 s on 16 vCPUs (Intel Xeon).", "r²SCAN single point with band energies (19 atoms, 180 k-points, bands at 94 k-points): 74 s on 16 vCPUs (Intel Xeon).", "Together these used 35 vCPU-minutes."]}}